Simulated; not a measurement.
{"formula": "Ti2FeRh", "space_group": "P4/mmm", "property": "orbital make-up of the electronic states", "method": {"name": "r²SCAN, with Löwdin's projections of the states", "program": "our DFT code", "known_error": "In our tests on 61 crystals, our DFT code and VASP agreed within 0.05 eV on a centre and 1 point on a share nine times in ten, but another choice of orbitals often changes a share by 10 to 60% of itself, and typically moves a centre by 0.1 eV, or by 0.3 for an early metal's d and 0.7 for a metal's p."}, "notes": ["Our DFT code projects the states on free atoms' orbitals, made orthogonal by Löwdin's method, and our own script averages over energy, so counts and shares are approximate.", "A shell's centre is the mean energy of the middle 80% of its filled states, over all its element's atoms, and its marks are the means around their 10% and 90% points. Its count includes its share of the bonds, so a formally empty shell has one too.", "Energies are from the Fermi level, and states are counted down to −12 eV, or −17 for Ti 3d. A shell may have gaps between its marks, so its centre is a mean and needn't be a level. Weight in a distant band can pull a mark far out, and the centre too.", "Densities of states are of both spins, and are converged to about 5%, except beside narrow peaks and in dips. Those at the Fermi level are averaged over about 0.1 eV, so beside a steep edge they take in its tail.", "The rest of the states lies in shells that aren't named, such as most elements' outer s, or in no orbital, as between the atoms. Most metals' empty p shells aren't projected on, so their neighbours' counts and shares take in part of that weight.", "The remaining notes are on the crystal's structure and ground state.", "r²SCAN can give a metal moments that are too large, or that the real one lacks, and can choose the wrong order."], "caution": "The crystal's structure or ground state is in some doubt; see the notes after the results.", "values": {"filled_shells": {"Ti 3d": {"electrons_per_atom": 2.8, "centre_eV": -2.5, "lower_mark_eV": -4.5, "upper_mark_eV": -0.7}, "Fe 3d": {"electrons_per_atom": 6.9, "centre_eV": -2.19, "lower_mark_eV": -3.7, "upper_mark_eV": -0.9}, "Rh 4d": {"electrons_per_atom": 8.3, "centre_eV": -3.6, "lower_mark_eV": -4.9, "upper_mark_eV": -2.0}}, "states_at_the_fermi_level_per_eV_per_atom": 0.58, "mean_states_per_eV_per_atom_in_ranges_from_the_fermi_level": {"−1.5 to 0 eV": 0.68, "−0.3 to 0 eV": 0.5, "0 to 0.3 eV": 0.76, "0 to 1.5 eV": 1.31}, "shares_at_the_fermi_level_percent": {"Ti 3d": 54, "Fe 3d": 17, "Rh 4d": 14, "the rest": 14}, "states_at_the_fermi_level_per_eV_per_atom_of_its_element": {"Ti 3d": 0.63, "Fe 3d": 0.4, "Rh 4d": 0.33}}, "structure": {"cell": {"a": 3.017, "c": 6.149}, "sites": [["Ti", "2g", 0, 0, 0.2362], ["Fe", "1c", 0.5, 0.5, 0], ["Rh", "1d", 0.5, 0.5, 0.5]], "relaxed_in": "r²SCAN", "starting_structure": "a calculated one from the Alexandria database"}, "ground_state": {"method": "r²SCAN", "program": "our DFT code", "energy_above_hull_meV_per_atom": 0, "magnetic_order": "ferromagnetic"}, "notes_on_the_results": {"notes": ["Within 1.5 eV of the Fermi level the density of states, per eV and atom and averaged over about 0.1 eV, is highest (1.70) at +1.10 eV. Within 1.5 eV of the Fermi level it is lowest (0.40) at −0.40 eV.", "The remaining notes are on the crystal's structure and ground state.", "Learned potentials relaxed some other structures of this formula and put them higher, and DFT didn't calculate them, so one may still be lower."]}, "run_times": {"this_property": ["Our DFT code, r²SCAN single point with density of states (4 atoms, 864 k-points, 5,324-point k-mesh for the density of states, spin-polarised): 53 s on 4 vCPUs (AMD EPYC)."]}}